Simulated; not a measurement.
{"series": "Scattering at the faces of Al3Zr (L12), flat and bare", "what_changes": "the face", "about": "These values are gathered from the members' own records, and the series may have further members that aren't given here. A pair of members is compared in the methods that have both. The methods disagree on it if two put it in opposite orders, each by more than any stated margin, and it's otherwise too close to tell if one is within that margin. Signs are counted likewise. A percentage is null where the mean size is within the margin. Agreement between methods doesn't show that they're right.", "quantities": [{"quantity": "drift_lost", "methods_and_checks": ["Plane-wave PAW DFT in the DFT code gave the probabilities with which the face reflects each Bloch state at the Fermi level of a half-infinite crystal into each other one. Boltzmann's equation then gave what that costs a current along the face, with the crystal's own band velocities and one mean free path for all states. Nothing is fitted. Each face is flat, and was relaxed in r²SCAN in its smallest repeat. All methods share those structures. Faces and their endings were chosen by their geometry, and not by their energies. drift_lost is 0 for a face that keeps every electron's velocity along it, and 1 for a diffuse one, and it passes 1 where electrons are turned back. One minus it is the specularity that gives a thick film the same resistivity under Fuchs' boundary condition on this crystal's own Fermi surface. That isn't the one that the free-electron formula would fit, nor the share that keeps its wavevector. The added resistivity times the thickness is for one such face on a film that is much thicker than the mean free path, and doesn't depend on that path. Both are means over the current's directions in the face, unless one is named. A point defect's cross-section is the rise in drift_lost over the flat bare face's, times the area for each defect. The atoms are frozen. Left out are roughness on scales beyond the cell, any conduction by surface states or by a covering layer itself, collisions while an electron lingers at the face, and a thin film's own quantised bands. This method missed its lab check. The main method differed from 14 measured rises in resistivity of thin single-crystal films, of 6 elemental metals, by a factor of 1.8 on average (all too low), with a guessed roughness or cover and the other face diffuse. In the one magnet it was over fourfold too low. It differed from 12 measured effects of covering or roughening a face by a factor of 2.0 on average, and on differences between one metal's covers did hardly better than predicting none. Nearly all of those measurements are from one laboratory. No compound has a firm check. Earlier calculations of scattering at faces missed too. For adsorbates in eight small cells, a cutoff of 570 eV, a thicker slab and a denser self-consistent mesh each moved drift_lost by at most 1.5%, four times the summed k-points by at most 3% (but one bare face's by 7%), and a deeper and finer relaxation by at most 6%. Cells 1.5 times as wide moved it by at most 3% for four rough faces and by +13% for an oxidised one, and raised four lone adsorbates' cross-sections by 0 to 23%. A smearing of 0.2 eV can itself change a face's reflections. Quantum wave packets, in tight-binding models fitted to DFT, were run on wide unrelaxed films 4 to 10 nm thick, with a lifetime of 15 fs. Their rise over the bulk's resistivity was the following multiple of this model's for the same finite film: 1.07 to 1.4 for rough Cu(111) and Cu(100), 1.4 to 1.6 for rough Rh(111), 1.6 to 2.4 for rough Mo(100), 0.8 to 0.9 for flat Cu(111), 1.2 to 1.3 for flat Rh(111), and 1.6 to 1.9 for flat Mo(100). On flat Cu(100) they gave a rise of 2 to 4%, where this model gives under 0.5%."], "members": [{"member": "L12-Al3Zr(100), ending in Al", "note": "Its values are averaged over the thermal window at 300 K, and aren't the Fermi level's alone. With one lifetime in place of one path, its drift_lost in r²SCAN is 0.13.", "r²SCAN": 0.178, "PBEsol": 0.191, "LAK": 0.177}, {"member": "L12-Al3Zr(111)", "r²SCAN": 0.489, "PBEsol": 0.495, "LAK": 0.486}], "agreement": {"margin": 0.02, "all methods": {"on_each_member's_sign": {"agree": 2, "disagree": 0}, "on_each_pair's_order": {"agree": 1, "disagree": 0}}, "PBEsol against r²SCAN": {"on_each_member's_sign": {"agree": 2, "disagree": 0}, "on_each_pair's_order": {"agree": 1, "disagree": 0}, "mean_difference": 0.0095, "mean_absolute_difference_as_percent_of_the_mean_size": 2.8, "mean_absolute_difference_in_changes_between_members_as_percent_of_their_mean_size": 2.3}, "LAK against r²SCAN": {"on_each_member's_sign": {"agree": 2, "disagree": 0}, "on_each_pair's_order": {"agree": 1, "disagree": 0}, "mean_difference": -0.002, "mean_absolute_difference_as_percent_of_the_mean_size": 0.6, "mean_absolute_difference_in_changes_between_members_as_percent_of_their_mean_size": 0.6}}}, {"quantity": "one face's added resistivity times the film's thickness, in µΩ cm nm", "methods_and_checks": ["Plane-wave PAW DFT in the DFT code gave the probabilities with which the face reflects each Bloch state at the Fermi level of a half-infinite crystal into each other one. Boltzmann's equation then gave what that costs a current along the face, with the crystal's own band velocities and one mean free path for all states. Nothing is fitted. Each face is flat, and was relaxed in r²SCAN in its smallest repeat. All methods share those structures. Faces and their endings were chosen by their geometry, and not by their energies. drift_lost is 0 for a face that keeps every electron's velocity along it, and 1 for a diffuse one, and it passes 1 where electrons are turned back. One minus it is the specularity that gives a thick film the same resistivity under Fuchs' boundary condition on this crystal's own Fermi surface. That isn't the one that the free-electron formula would fit, nor the share that keeps its wavevector. The added resistivity times the thickness is for one such face on a film that is much thicker than the mean free path, and doesn't depend on that path. Both are means over the current's directions in the face, unless one is named. A point defect's cross-section is the rise in drift_lost over the flat bare face's, times the area for each defect. The atoms are frozen. Left out are roughness on scales beyond the cell, any conduction by surface states or by a covering layer itself, collisions while an electron lingers at the face, and a thin film's own quantised bands. This method missed its lab check. The main method differed from 14 measured rises in resistivity of thin single-crystal films, of 6 elemental metals, by a factor of 1.8 on average (all too low), with a guessed roughness or cover and the other face diffuse. In the one magnet it was over fourfold too low. It differed from 12 measured effects of covering or roughening a face by a factor of 2.0 on average, and on differences between one metal's covers did hardly better than predicting none. Nearly all of those measurements are from one laboratory. No compound has a firm check. Earlier calculations of scattering at faces missed too. For adsorbates in eight small cells, a cutoff of 570 eV, a thicker slab and a denser self-consistent mesh each moved drift_lost by at most 1.5%, four times the summed k-points by at most 3% (but one bare face's by 7%), and a deeper and finer relaxation by at most 6%. Cells 1.5 times as wide moved it by at most 3% for four rough faces and by +13% for an oxidised one, and raised four lone adsorbates' cross-sections by 0 to 23%. A smearing of 0.2 eV can itself change a face's reflections. Quantum wave packets, in tight-binding models fitted to DFT, were run on wide unrelaxed films 4 to 10 nm thick, with a lifetime of 15 fs. Their rise over the bulk's resistivity was the following multiple of this model's for the same finite film: 1.07 to 1.4 for rough Cu(111) and Cu(100), 1.4 to 1.6 for rough Rh(111), 1.6 to 2.4 for rough Mo(100), 0.8 to 0.9 for flat Cu(111), 1.2 to 1.3 for flat Rh(111), and 1.6 to 1.9 for flat Mo(100). On flat Cu(100) they gave a rise of 2 to 4%, where this model gives under 0.5%."], "members": [{"member": "L12-Al3Zr(100), ending in Al", "note": "Its values are averaged over the thermal window at 300 K, and aren't the Fermi level's alone. With one lifetime in place of one path, its drift_lost in r²SCAN is 0.13.", "r²SCAN": 3.28, "PBEsol": 3.45, "LAK": 3.3}, {"member": "L12-Al3Zr(111)", "r²SCAN": 8.58, "PBEsol": 8.53, "LAK": 8.54}], "agreement": {"margin": 0.3, "all methods": {"on_each_member's_sign": {"agree": 2, "disagree": 0}, "on_each_pair's_order": {"agree": 1, "disagree": 0}}, "PBEsol against r²SCAN": {"on_each_member's_sign": {"agree": 2, "disagree": 0}, "on_each_pair's_order": {"agree": 1, "disagree": 0}, "mean_difference": 0.06, "mean_absolute_difference_as_percent_of_the_mean_size": 1.9, "mean_absolute_difference_in_changes_between_members_as_percent_of_their_mean_size": 4.2}, "LAK against r²SCAN": {"on_each_member's_sign": {"agree": 2, "disagree": 0}, "on_each_pair's_order": {"agree": 1, "disagree": 0}, "mean_difference": -0.01, "mean_absolute_difference_as_percent_of_the_mean_size": 0.5, "mean_absolute_difference_in_changes_between_members_as_percent_of_their_mean_size": 1.1}}}]}